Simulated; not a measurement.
{"property": "capture of carriers at a defect's level", "host": "Hf₀.₅Zr₀.₅O₂ in hafnia's polar orthorhombic form, with Hf and Zr in alternate (001) planes", "formula": "HfZrO4", "space_group": "Pc", "defect": "a vacancy of Hf next to a vacancy of O", "symbol": "v_Hf–v_O", "level": "(+1/0)", "lies_on": "site 1 of O's 4 kinds (1 Hf and 2 Zr at a mean 2.11 Å in the crystal)", "method": "Every value is calculated by DFT, and not measured, in our plane-wave PAW DFT code. Each is under its method's name: the screened hybrid HSE06; DD-r²SCAN, which is r²SCAN with a share of 1/ε∞ = 0.205 of unscreened exact exchange; the middle-range hybrid HISS; or plain r²SCAN, whose gap is too narrow. The cell has 144 sites, on r²SCAN's lattice, with one mean-value k-point and smooth cutoffs centred on 510 eV (HSE06 and HISS) and 540 eV (DD-r²SCAN and r²SCAN). Each charge's start came from a search of many sites, shapes and spins in r²SCAN and HSE06, on an earlier build. HSE06 relaxed those starts. To find two states that a downhill path joins, one charge's structure is then given the other charge and relaxed. Each method relaxed both states at those spins, and followed each along the line through the minima, with closed shells kept unpolarised. Lower electronic states were searched for at both minima's structures, and not at the other points. The points take a looser SCF tolerance than the default, which moved a test's energy by under 0.2 meV. Where the carrier leaves its orbital on the defect, the difference of the two curves is extended as a straight line. Levels have Kumagai and Oba's correction (Phys. Rev. B 89, 195205), and count from that method's own band edges. The ions beyond the cell are added, as a second vibration that a point charge displaces, to the relaxation energies, Huang–Rhys factors, light, barriers and cross-sections. Cross-sections follow Alkauskas, Yan and Van de Walle (Phys. Rev. B 90, 075202), on each method's anharmonic curves. All take HSE06's electron–phonon coupling with the bands within 26 meV of the edge, uncorrected for the cell's charge, and a point charge's Sommerfeld factor at HSE06's harmonic mean mass. That analysis is by our own code. There is no spin–orbit coupling, dispersion term, vibrational entropy or narrowing of the gap by vibrations.", "lab_check": {"result": "This kind missed most of the marks that were set before it was compared with measurements. Only its levels passed. The figures are HSE06's, mostly for Si, Ge and GaN, and no gate oxide or silicon nitride was checked.", "levels": "Passed in HSE06 and DD-r²SCAN, and missed in the other two. 55 of 57 were found, and missed by 0.13 eV on average (10% of the gap), and by up to 0.67. DD-r²SCAN's missed by 0.13, HISS's by 0.18 and r²SCAN's by 0.28. Differences within a host missed by 0.14 eV, which is 90% of their mean size, though those over 0.2 eV had the right sign in 93% of pairs. The only three in oxides (Ga₂O₃ and ZnO) were all about 0.4 eV too shallow (34 to 71% of their depth). HSE06's gaps of GaN and AlN are 8% too narrow, and the other hybrids' 5 to 16% too wide. Oxides' gaps may be further off.", "relaxation_energies": "Missed. 20 were too large by 0.17 eV on average (53% of the measured mean), as an offset and not a factor, and the other hybrids' were larger still. In GaN about 0.07 eV of that comes from how the measured ones are defined. Changes within a host were good to 28%, and those over 0.1 eV had the right sign in 96% of pairs. Ten phonon energies were 37% too low, largely as they leave out the ions beyond the cell.", "light": "Missed. All 16 energies were too low, by 0.45 eV on average (17%; DD-r²SCAN's missed by 12% and HISS's by 11%) and by up to 1.3 in ZnO, though changes over 0.2 eV within a host all had the right sign. Ten widths in GaN were within 11% on average, but their order was unreliable.", "cross_sections": "Missed badly. 30 of 44 got a value. The 16 that release under three times their relaxation energy were off by a median factor of 10, and by up to 10⁵. The other 14 were off by a median factor of about 6,000, and by up to 10¹⁰ or more, nearly all too low, as were all 7 at attractive centres.", "barriers": "Missed. The cross-sections' own had a value for only 11, which missed by 0.02 eV on average, or as much as their size. Of the 16 classical barriers on the curves, 8 were under 0.1 eV, and the rest were 0.12 to 2.3 eV. So a high barrier or a small cross-section here doesn't show that the real capture is slow."}, "known_error": "A random sample, of 69 levels of 25 defects, was repeated in HSE06 in a cell about twice as large, at one k-point. In gaps over 2 eV the levels moved by 0.3% of the gap on average, the relaxation energies by 1.5% of their mean and the barriers by 5% of theirs. In narrower gaps those were 1.3%, 7% and 27%, the last mostly in a few cases. Cross-sections typically moved under twofold, but at worst by over 10⁵ (in Ge). By the later, fuller set of those repeats, about one in nine distances between the minima, and one in seven Huang–Rhys factors, moved by 10% or more. Searching 26 crossings in all coordinates changed their barriers by about 20% of their mean, and lowered 5 by over 0.1 eV. In a small cell, VASP's HSE06 repeated 172 sums of the two relaxation energies to 0.3% of their mean in the wider gaps, and to 0.5% in the narrower. In one more it ended in another electronic state, and was 55% higher. A barrier that rests on an extended curve is rough. Searching 61 defects again, with three times the random moves, found a lower state at 7 of their 183 stable charges (4%).", "definitions": "Q is the mass-weighted distance along the straight line from the higher charge's minimum (x = 0) to the lower's (x = 1). A charge's relaxation energy is its energy at the other's structure above its own minimum. Its phonon energy is from the cell's curvature along Q about that minimum, and its Huang–Rhys factor counts the phonons in its relaxation. A barrier on the curves is the least classical energy at which the two states meet, with the carrier at its band's edge. Tunnelling or a crossing off the line can make a real activation energy far lower, and a repulsive centre's field adds to it. Marcus's is (released − λ)²/4λ, for the mean relaxation energy λ, where the two are within twofold. A capture is inverted if it releases more than the final charge's relaxation energy. Light's energies are vertical ones, between the level and that band's edge. They're given where they lie in the gap and both charges keep the carrier on the defect, and don't show that it glows. A width is at half height, for a Gaussian. It takes one vibration along the line for all those in the cell, and so is narrower than they would give wherever soft and stiff ones both take part. A cross-section is for direct capture by many phonons alone, into one final structure, and is the coefficient over √(3kT/m), with the density-of-states mass. It leaves out capture through excited or hydrogen-like states, other vibrations, Auger capture and light, so a real one can be far larger. The carrier is taken to be in its band, though many oxides trap holes by themselves. A host's atom between the sites, with an empty site beside it, has sometimes just swung aside by about 1 Å, with its bonds whole. A small v is a vacancy.", "notes_with_values_in_HSE06_unless_they_name_another_method": ["In this host HSE06 traps a hole with no defect, about 0.35 eV from its band's edge. So a defect binds one only by as much as its level is deeper than that.", "Some of these results are doubtful; see the notes after them."], "band_gap_eV": {"HSE06": 5.62, "DD-r²SCAN": 6.33, "HISS": 6.49, "r²SCAN": 4.47}, "level_above_valence_band_eV": {"HSE06": 1.61, "DD-r²SCAN": 1.94, "HISS": 2.12, "r²SCAN": 0.83}, "distance_between_the_minima_u½Å": {"HSE06": 2.87, "DD-r²SCAN": 2.9, "HISS": 2.82, "r²SCAN": 2.79}, "longest_move_of_an_atom_Å": {"HSE06": 0.28, "DD-r²SCAN": 0.28, "HISS": 0.27, "r²SCAN": 0.27}, "part_of_each_relaxation_energy_from_ions_beyond_the_cell_eV": 0.29, "states": [{"charge": 1, "net_spin_μB": 1, "structure_in_HSE06": "One O lies between the sites, with 1 O at 1.31 Å and 1 Zr at 2.45 Å. A 3-fold site of O is empty, 1.12 Å from the O. A 7-fold site of Hf is empty, 1.54 Å from the O. A 3-fold site of O is empty, 2.50 Å from the O.", "relaxation_is_a_rough_one_from_an_extended_curve_in": "r²SCAN", "relaxation_energy_eV": {"HSE06": 1.52, "DD-r²SCAN": 1.57, "HISS": 1.68, "r²SCAN": 1.13}, "phonon_energy_meV": {"HSE06": 36, "DD-r²SCAN": 36, "HISS": 38, "r²SCAN": 34}, "Huang_Rhys_factor": {"HSE06": 38.0, "DD-r²SCAN": 39.0, "HISS": 40.0, "r²SCAN": 28.0}}, {"charge": 0, "net_spin_μB": 0, "structure_in_HSE06": "A 7-fold site of Hf is empty. A 3-fold site of O is empty. The two empty sites are 2.13 Å apart. Of the host's other atoms, these have drawn together: O–Zr from 3.23 to 2.71 Å and O–O from 2.72 to 1.45 Å. Of the host's other atoms, these have drawn apart: Hf–O from 2.14 to 3.22 Å.", "relaxation_energy_eV": {"HSE06": 1.61, "DD-r²SCAN": 1.64, "HISS": 1.71, "r²SCAN": 1.45}, "phonon_energy_meV": {"HSE06": 39, "DD-r²SCAN": 39, "HISS": 41, "r²SCAN": 37}, "Huang_Rhys_factor": {"HSE06": 37.0, "DD-r²SCAN": 38.0, "HISS": 38.0, "r²SCAN": 35.0}}], "electron_capture": {"reaction": "v_Hf–v_O(+1) + e⁻ → v_Hf–v_O(0)", "centre": "attractive", "energy_released_eV": {"HSE06": 4.01, "DD-r²SCAN": 4.39, "HISS": 4.37, "r²SCAN": 3.64}, "Marcus's_barrier_eV": {"HSE06": 0.95, "DD-r²SCAN": 1.2, "HISS": 1.06, "r²SCAN": 1.06}, "emitted_light_eV": {"HSE06": 2.4, "DD-r²SCAN": 2.74, "HISS": 2.66, "r²SCAN": 2.19}, "its_width_at_0_K_eV": {"HSE06": 0.61, "DD-r²SCAN": 0.62, "HISS": 0.64, "r²SCAN": 0.59}, "absorbed_light_that_frees_the_carrier_eV": {"HSE06": 5.53, "DD-r²SCAN": 5.96, "HISS": 6.05}, "doubts_on_the_cross_section": "An attractive centre often captures much faster through its hydrogen-like states.", "direct_multiphonon_cross_section_at_300_K_cm²": {"HSE06": 6.4e-24, "DD-r²SCAN": "under 1e-24", "HISS": "under 1e-24", "r²SCAN": 6.9e-23}, "in_HSE06": {"coupling_eV_per_u½Å": 0.022, "coupling_taken_at": "v_Hf–v_O(0)", "Sommerfeld_factor_at_300_K": 9.2, "coefficient_at_300_K_cm³_per_s": 5.5e-17, "cross_section_cm²": {"150 K": "under 1e-24", "450 K": 2e-22}, "its_activation_energy_near_300_K_eV": 0.19}}, "hole_capture": {"reaction": "v_Hf–v_O(0) + h⁺ → v_Hf–v_O(+1)", "centre": "neutral", "energy_released_eV": {"HSE06": 1.61, "DD-r²SCAN": 1.94, "HISS": 2.12, "r²SCAN": 0.83}, "barrier_rests_on_an_extended_curve_in": "HSE06, DD-r²SCAN, HISS and r²SCAN", "barrier_on_the_curves_eV": {"HSE06": 0.0, "DD-r²SCAN": 0.03, "HISS": 0.03, "r²SCAN": 0.03}, "Marcus's_barrier_eV": {"HSE06": 0.0, "DD-r²SCAN": 0.02, "HISS": 0.03, "r²SCAN": 0.04}, "emitted_light_eV": {"HSE06": 0.09, "DD-r²SCAN": 0.37, "HISS": 0.44}, "absorbed_light_that_frees_the_carrier_eV": {"HSE06": 3.22, "DD-r²SCAN": 3.59, "HISS": 3.83, "r²SCAN": 2.28}, "no_cross_section": "No usable electron–phonon coupling was obtained."}, "agreement_between_methods": {"the_level_lies": {"in the gap's lower half": "HSE06, DD-r²SCAN, HISS and r²SCAN"}, "the_lower_barrier_on_the_curves_is": {"the hole's": "HSE06, DD-r²SCAN, HISS and r²SCAN"}, "the_electron's_capture_is": {"inverted": "HSE06, DD-r²SCAN, HISS and r²SCAN"}, "the_hole's_capture_is": {"inverted": "HSE06, DD-r²SCAN and HISS", "not inverted": "r²SCAN"}, "range_of_λ_among_the_hybrids_as_percent_of_its_mean": 8}, "atoms_in_HSE06": {"orbital_that_takes_the_carrier": "By Löwdin's projections at x = 0.5 and one k-point, which can make like atoms differ, it has 57% on O1 (mostly p) and 27% on O2 (mostly p), and 1% on the half of the atoms that is furthest from the defect.", "bonds_and_near_distances_that_change_most_Å_from_+1_to_0": ["O2–Zr2 3.039 → 2.706", "Zr2–O1 2.454 → 2.122", "O5–O2 3.166 → 3.443", "O2–O4 4.181 → 4.393", "O5–O1 3.524 → 3.734", "Zr4–O2 2.395 → 2.233", "O2–O1 1.308 → 1.447", "O2–Hf2 2.245 → 2.118", "Zr2–O11 2.088 → 2.184"], "shortest_distances_between_a_vacancy's_neighbours_Å": ["O–O 1.31 → 1.45 (2.72 in the perfect crystal)", "O–O 2.73 → 2.75 (2.53 in the perfect crystal)", "O–O 2.68 → 2.81 (2.54 in the perfect crystal)", "O–O 2.78 → 2.77 (2.53 in the perfect crystal)", "O–O 2.82 → 2.82 (2.66 in the perfect crystal)", "O–O 2.98 → 3.00 (2.66 in the perfect crystal)"], "columns": "atom | place at x = 0, in Å from the defect's middle | move to x = 1, in Å | moments at x = 0 and 1, in μB | Bader charges likewise", "nearest_atoms": ["O1 | 0.24 0.38 -0.75 | -0.14 0.05 -0.20 | 0.58 0.00 | -0.29 -0.65", "O2 | 1.51 0.08 -0.83 | 0.02 0.16 -0.23 | 0.33 0.00 | -0.52 -0.80", "O3 | -1.51 2.70 -1.33 | -0.03 0.06 0.01 | 0.00 0.00 | -1.40 -1.40", "O4 | -1.45 -2.06 1.21 | 0.00 0.00 0.00 | 0.00 0.00 | -1.30 -1.30", "Zr1 | -0.40 1.86 2.52 | 0.01 0.00 0.00 | 0.00 0.00 | 2.71 2.70", "Zr2 | -0.19 1.69 -2.78 | 0.06 -0.06 0.09 | 0.01 0.00 | 2.72 2.72", "O5 | 1.36 -2.29 1.26 | 0.00 -0.01 0.00 | 0.00 0.00 | -1.33 -1.33", "Hf1 | -2.74 1.69 0.01 | 0.03 0.00 -0.01 | 0.00 0.00 | 2.76 2.75", "Zr3 | 2.47 -1.12 2.48 | 0.00 -0.01 0.00 | 0.00 0.00 | 2.69 2.69", "O7 | -1.69 -2.16 -1.50 | -0.02 -0.03 -0.01 | 0.00 0.00 | -1.31 -1.31", "O8 | -1.85 0.65 1.60 | -0.01 0.01 0.02 | 0.00 0.00 | -1.37 -1.37", "O9 | 1.12 2.66 -1.38 | -0.01 0.13 0.00 | 0.01 0.00 | -1.39 -1.38", "O10 | 1.65 0.09 4.02 | 0.00 0.00 0.00 | 0.00 0.00 | -1.40 -1.40", "Hf2 | 2.73 1.80 -0.07 | -0.07 -0.04 -0.05 | 0.02 0.00 | 2.76 2.77", "O11 | -1.29 3.05 -3.90 | 0.01 -0.01 0.02 | 0.00 0.00 | -1.38 -1.40"]}, "curves_in_HSE06": {"columns": "x | Q in u½Å | the cell's energy in eV above its own minimum, of v_Hf–v_O(+1) | of v_Hf–v_O(0). Brackets mark a point that the curve leaves out, as one charge's electrons are changing their state there or before it, and a dash one that wasn't obtained.", "points": ["-1.42 | -4.08 | 2.597 | 6.681", "-1.04 | -3.00 | 1.400 | 4.965", "-0.68 | -1.97 | 0.601 | 3.499", "-0.33 | -0.95 | 0.140 | 2.265", "0.00 | 0.00 | 0.000 | 1.324", "0.25 | 0.72 | 0.080 | 0.767", "0.50 | 1.44 | 0.318 | 0.352", "0.75 | 2.15 | 0.712 | 0.091", "1.00 | 2.87 | 1.236 | 0.000", "1.31 | 3.77 | (1.753) | 0.157", "1.60 | 4.61 | – | 0.622", "1.89 | 5.42 | – | 1.425", "2.17 | 6.22 | – | 2.627"]}, "host_crystal": {"primitive_cell_Å": ["0.0000 5.0511 0.0000", "-0.0077 0.0000 5.0781", "5.2654 0.0000 -0.0080"], "supercell_matrix": [[-2, 1, -1], [1, -2, -1], [-1, -2, 1]], "nearest_image_Å": 12.5, "means_over_directions_in_r²SCAN": {"optical_permittivity": 4.88, "static_permittivity": 23.6, "mean_longitudinal_optical_phonon_meV": 83}, "masses_of_one_band_and_valley_in_HSE06": {"electron": {"density_of_states": 1.8, "harmonic_mean": 1.8}, "hole": {"density_of_states": 2.5, "harmonic_mean": 1.7}}}, "notes_on_the_results": {"notes_with_values_in_HSE06_unless_they_name_another_method": ["This v_Hf–v_O(0) lies 0.15 eV above the lowest that was found at that charge, which lies on site 2 of O's 4 kinds (2 Hf and 1 Zr at a mean 2.11 Å in the crystal). The level between the two charges' lowest states, which needs a change of site, is at 1.46 eV from the valence band's edge."]}, "run_times": ["HSE06 relaxation and search for lower electronic states in our DFT code, 4 runs (142 atoms): 28 to 38 s each on one H100.", "HSE06 in our DFT code: both charges' relaxations, the points of both curves, and the searches for lower electronic states (142 atoms): 232 s on one H100.", "HSE06 relaxation of the perfect supercell, and band edges in the primitive cell, in our DFT code (144 atoms): 24 s on one H200.", "HSE06 electron–phonon couplings with the band edges in our DFT code (142 atoms): 152 s on one H100.", "DD-r²SCAN in our DFT code: both charges' relaxations, the points of both curves, and the searches for lower electronic states (142 atoms): 263 s on one H100.", "DD-r²SCAN relaxation of the perfect supercell, and band edges in the primitive cell, in our DFT code (144 atoms): 24 s on one H200.", "HISS in our DFT code: both charges' relaxations, the points of both curves, and the searches for lower electronic states (142 atoms): 269 s on one H100.", "HISS relaxation of the perfect supercell, and band edges in the primitive cell, in our DFT code (144 atoms): 34 s on one H200.", "r²SCAN in our DFT code: both charges' relaxations, the points of both curves, and the searches for lower electronic states (142 atoms): 1,099 s on 32 vCPUs (AMD EPYC 9755).", "r²SCAN relaxation of the perfect supercell, and band edges in the primitive cell, in our DFT code (144 atoms): 17 s on 32 vCPUs (AMD EPYC)."]}